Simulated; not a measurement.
{"formula": "Sc12Co6Pd", "space_group": "Im-3", "property": "relaxed structure and formation energy", "method": {"name": "r²SCAN", "program": "dft", "known_error": "On magnetic metals in our tests, it missed measured formation enthalpies by 0.08 eV per atom and volumes by 2% on average. Its competing phases and elements may have used any of our builds. Put on one zero, their energies agreed within 0.13 meV per atom in nine of ten, but about one magnetic run in fifty ended in another state."}, "notes": ["A learned potential took the relaxation's first steps, and DFT finished it. No distortion of lower symmetry was looked for, except any that an order of spins or orbitals brings, so the crystal may be unstable against one.", "The hull is built from a list of measured and predicted phases of these elements, in the same method. Most of those were relaxed by a learned potential and then loosely by DFT, which in a few left the potential's cell as it was.", "In our tests the cohesive energies of 22 transition metals missed by 0.4 eV per atom on average, and a compound carries its elements' errors in proportion.", "The states at the Fermi level are averaged over about 0.1 eV.", "The formation energy is relative to hcp Sc (ferromagnetic in r²SCAN, unlike the real metal; the moments lower that metal by about 40 meV per Sc atom), ferromagnetic fcc Co (lower in r²SCAN than its usual form) and fcc Pd (ferromagnetic in r²SCAN, unlike the real metal; the moments lower that metal by about 10 meV per Pd atom).", "Our list of phases has no other structure of this formula, so none was compared.", "r²SCAN puts the magnetic metals Cr, Fe and Co too low in energy beside many of their compounds, so one that has been made can seem unstable, most of all where that element is among its competing phases. In our tests, the formation energies of CoSb, Co₂P, Zr₂Co, HfCo₂, FeGe, FeSi and Cr₃Si lay about 0.1 to 0.2 eV per atom above measured ones, but those of Pt's alloys with Cr or Fe (CrPt₃, FePt, FePt₃ and Fe₃Pt) lay about as far below.", "r²SCAN can give a metal moments that are too large, or that the real one lacks, and can choose the wrong order."], "values": {"formation_energy_eV_per_atom": -0.205, "energy_above_hull_meV_per_atom": 86, "cohesive_energy_eV_per_atom": 4.46, "band_gap_eV": 0.0, "states_at_fermi_level_per_eV_per_atom": 0.77, "unenhanced_sommerfeld_coefficient_mJ_per_K2_per_mol_of_atoms": 1.83, "density_g_per_cm3": 4.7, "volume_Å3_per_atom": 18.58, "magnetic_order": "ferrimagnetic", "kind_of_order_is_decided_in_this_method": true, "net_moment_μB_per_formula_unit": 0.3, "dimensions_of_bonding": 3, "is_polar": false, "nearest_neighbours_Å": {"Co–Co": 2.14, "Sc–Co": 2.47, "Sc–Pd": 3.14}, "neighbours": {"Sc": "4 Co (1 at 2.47, 2 at 2.74 and 1 at 3.13 Å), 1 Pd at 3.14 Å and 9 Sc (4 at 3.26, 4 at 3.29 and 1 at 3.46 Å)", "Co": "1 Co at 2.14 Å and 8 Sc (2 at 2.47, 4 at 2.74 and 2 at 3.13 Å)", "Pd": "12 Sc at 3.14 Å [icosahedron]"}, "lowest_mixture_of_other_formulas": [{"formula": "ScCo", "space_group": "Pm-3m", "share_of_atoms": 0.632, "formation_energy_eV_per_atom": -0.295, "structure_is_from": "the Materials Project"}, {"formula": "Sc", "share_of_atoms": 0.21}, {"formula": "Sc2Pd", "space_group": "Fd-3m", "share_of_atoms": 0.158, "formation_energy_eV_per_atom": -0.662, "structure_is_from": "the Materials Project"}], "energy_above_that_mixture_meV_per_atom": 86}, "structure": {"cell": {"a": 8.905}, "sites": [["Sc", "24g", 0, 0.1943, 0.2936], ["Co", "12e", 0.1201, 0, 0.5], ["Pd", "2a", 0, 0, 0]], "relaxed_in": "r²SCAN", "before_relaxation": {"source": "a calculated one from the Alexandria database", "space_group": "Im-3", "cell": {"a": 8.907}, "sites": [["Sc", "24g", 0, 0.1969, 0.2937], ["Co", "12e", 0.121, 0, 0.5], ["Pd", "2a", 0, 0, 0]]}}, "run_times": {"relaxation_and_ground_state": ["The learned potential PET-OMat, first guess at the structure, which DFT may not use (19 atoms): 12 s on 4 vCPUs (Intel Xeon).", "r²SCAN single point, 5 runs (19 atoms): from 15 s (5×5×5 k-mesh, light settings) to 51 s (108 k-points, spin-polarised, light settings) on 4 vCPUs (Intel Xeon), summing to 3.0 min.", "r²SCAN single point, 6 runs (spin-polarised): from 28 s (38 atoms, 54 k-points, light settings) to 3.3 min (38 atoms, 128 k-points) on 16 vCPUs, summing to 8.5 min.", "r²SCAN relaxation, 5 runs: from 12 s (19 atoms, 5×5×5 k-mesh, 5 steps) to 6.2 min (38 atoms, 54 k-points, spin-polarised, 11 steps) on 16 vCPUs (Intel Xeon), summing to 9.0 min.", "r²SCAN single point, 2 runs (spin-polarised, light settings): 77 s (38 atoms, 54 k-points) and 5.3 min (19 atoms, 5×5×5 k-mesh) on 16 vCPUs (Intel Xeon).", "r²SCAN single point with band energies, 4 runs (19 atoms, 256 k-points, spin-polarised): from 33 s (bands at 19 k-points) to 73 s (bands at 59 k-points) on 16 vCPUs (Intel Xeon), summing to 3.2 min.", "Together these used 7.5 vCPU-hours."]}}